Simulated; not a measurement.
{"formula": "Sc2AsTe", "space_group": "P6_3/mmc", "property": "phonon-limited electrical resistivity", "method": {"name": "Harmonic phonons and their coupling to the electrons by linear response in r²SCAN, without spin–orbit coupling, and then the Boltzmann equation, whose result our own script scales to the converged plasma energy", "program": "dft", "known_error": "In our tests it gave 0.35 to 1.6 times the measured resistivities of 37 compounds, and typically 0.85 times."}, "notes": ["The mesh of phonons stands for a supercell 12 Å wide. The electrons' smearing of 0.4 eV, with which the phonons were calculated, can hide a weak charge-density wave. For the sums over the Fermi surface, the phonons and their coupling were interpolated onto a much denser mesh.", "The resistivity that is given without an axis is the inverse of the conductivity's mean over directions, the mean free path is a mean too, and the plasma energy a root mean square.", "Spin fluctuations are left out, and if they are strong here they would add to the resistivity.", "In our tests on 20 superconductors, λ in r²SCAN was typically 1.5 times the value inferred from experiment."], "caution": "Some of these results are doubtful; see the notes after them.", "structure": {"cell": {"a": 3.976, "c": 13.342}, "sites": [["Sc", "4f", "1/3", "2/3", 0.6075], ["As", "2a", 0, 0, 0], ["Te", "2c", "1/3", "2/3", 0.25]], "relaxed_in": "r²SCAN", "starting_structure": "a guess, made by putting other elements into another crystal's structure, and relaxing or resizing it with learned potentials"}, "values": {"resistivity_300K_microohm_cm": 26, "resistivity_by_axis_300K_microohm_cm": {"a": 18, "c": 170}, "resistivity_rise_300K_percent_per_K": 0.38, "resistivity_77K_microohm_cm": 3.3, "resistivity_of_8nm_wire_along_best_of_three_axes_300K_microohm_cm": 30, "current_weighted_mean_free_path_300K_nm": 7.6, "drude_lifetime_300K_fs": 17, "electronic_thermal_conductivity_by_wiedemann_franz_300K_W_per_m_K": 28, "plasma_energy_eV": 3.3, "plasma_energy_by_axis_eV": {"a": 3.9, "c": 1.1}, "root_mean_square_fermi_speed_1e6_m_per_s": 0.42, "states_of_both_spins_at_fermi_level_per_eV_per_atom": 0.53, "electron_phonon_coupling_lambda": 0.21, "transport_electron_phonon_coupling": 0.25, "phonon_energy_below_which_half_of_the_transport_coupling_lies_meV": 24, "phonon_energy_below_which_half_of_the_resistivity_at_77K_lies_meV": 17}, "ground_state": {"method": "r²SCAN", "program": "dft", "energy_above_hull_meV_per_atom": 0, "magnetic_order": "none"}, "notes_on_the_results": {"notes": ["In μΩ cm, the resistivity is 1207 times the transport coupling, λ_tr, over the square of the plasma energy in eV, times 0.94 for how fully 300 K excites the phonons, and times 0.99 for the rest: the current favours the states that scatter least, and the bands change within kT of the Fermi level. The rise with temperature and the value at 77 K are by Ziman's formula, which at 77 K lay 10 to 80% above the full Boltzmann equation in our tests.", "The wire is a square one along a, the best of three directions at right angles, whose walls scatter every electron diffusely. Wires in other directions may differ: in our two tests on cubic metals, they gave up to 7% more in NiAl, and about twice as much in ReO₃.", "The mean free path isn't scaled to the converged plasma energy, and its convergence with the mesh for the Fermi surface wasn't checked. With an eighth of the points on the mesh for the Fermi surface, the resistivity comes out 2% lower, and the wire's differs by 1%. The full mesh's density of states is within 3% of the converged one. The phonons' own mesh wasn't refined. The phonons were calculated directly at none of the wavevectors that would double the primitive cell, so an instability there could be missed.", "The remaining notes are on the crystal's structure and ground state.", "Learned potentials relaxed some other structures of this formula and put them higher, and DFT didn't calculate them, so one may still be lower."]}, "run_times": {"this_property": ["r²SCAN single point, 2 runs (8 atoms): 4 s (72 k-points) and 14 s (588 k-points) on 4 vCPUs (Intel Xeon 6975P-C).", "r²SCAN relaxation (8 atoms, 300 k-points, 2 steps): 10 s on 4 vCPUs (Intel Xeon 6975P-C).", "r²SCAN DFPT electron–phonon coupling with its ground state, Boltzmann resistivity and Eliashberg equations (8 atoms, 243 k-points, 9-point q-mesh, 4,608-point fine k- and q-mesh): 17 min on 60 vCPUs (Intel Xeon).", "Together these used 17 vCPU-hours."]}}